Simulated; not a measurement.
{"formula": "Ba2Ag4ZnIn3", "space_group": "P-4m2", "property": "relaxed structure and formation energy", "method": {"name": "r²SCAN", "program": "dft", "known_error": "On alloys and other crystals with few anions or none in our tests, it missed measured formation enthalpies by 0.05 eV per atom and volumes by 1.5% on average. Its competing phases and elements may have used any of our builds. Put on one zero, their energies agreed within 0.13 meV per atom in nine of ten, but about one magnetic run in fifty ended in another state."}, "notes": ["A learned potential took the relaxation's first steps, and DFT finished it. No distortion of lower symmetry was looked for, except any that an order of spins or orbitals brings, so the crystal may be unstable against one.", "The hull is built from a list of measured and predicted phases of these elements, in the same method. Most of those were relaxed by a learned potential and then loosely by DFT, which in a few left the potential's cell as it was.", "In our tests the cohesive energies of 22 transition metals missed by 0.4 eV per atom on average, and a compound carries its elements' errors in proportion.", "The states at the Fermi level are averaged over about 0.1 eV.", "A label such as Ag1 counts that element's sites, in the structure's order.", "The formation energy is relative to bcc Ba, fcc Ag, hcp Zn and tetragonal In.", "Our list of phases has no other structure of this formula, so none was compared."], "values": {"formation_energy_eV_per_atom": -0.299, "energy_above_hull_meV_per_atom": 64, "cohesive_energy_eV_per_atom": 2.72, "band_gap_eV": 0.0, "states_at_fermi_level_per_eV_per_atom": 0.69, "unenhanced_sommerfeld_coefficient_mJ_per_K2_per_mol_of_atoms": 1.62, "density_g_per_cm3": 7.06, "volume_Å3_per_atom": 26.26, "magnetic_order": "none", "dimensions_of_bonding": 3, "is_polar": false, "nearest_neighbours_Å": {"Ag–In": 2.78, "Ag–Zn": 2.78, "Ba–Zn": 3.64}, "neighbours": {"Ba": "2 Zn at 3.64 Å, 6 In (2 at 3.64 and 4 at 3.75 Å) and 9 Ag (4 at 3.67, 4 at 3.76 and 1 at 3.96 Å)", "Ag1 and Ag2": "4 In at 2.80 Å, 4 Ag at 3.48 Å and 4 Ba at 3.67 Å", "Ag3": "2 Zn at 2.78 Å, 3 In (2 at 2.78 and 1 at 2.79 Å) and 5 Ba (4 at 3.76 and 1 at 3.96 Å)", "Zn": "4 Ag at 2.78 Å, 4 In at 3.48 Å and 4 Ba at 3.64 Å", "In1": "4 Ag at 2.78 Å, 4 Zn at 3.48 Å and 4 Ba at 3.64 Å", "In2": "5 Ag (1 at 2.79 and 4 at 2.80 Å) and 4 Ba at 3.75 Å"}, "lowest_mixture_of_other_formulas": [{"formula": "BaIn2", "space_group": "Imma", "share_of_atoms": 0.45, "formation_energy_eV_per_atom": -0.655, "structure_is_from": "the Materials Project"}, {"formula": "BaAg13", "space_group": "Fm-3c", "share_of_atoms": 0.34, "formation_energy_eV_per_atom": -0.075, "structure_is_by_analogy": true}, {"formula": "BaAg3Zn2", "space_group": "Cmcm", "share_of_atoms": 0.113, "formation_energy_eV_per_atom": -0.225, "structure_is_from": "OQMD"}, {"formula": "BaAg4Zn9", "space_group": "I4/mcm", "share_of_atoms": 0.097, "formation_energy_eV_per_atom": -0.174, "structure_is_from": "Alexandria"}], "energy_above_that_mixture_meV_per_atom": 64}, "structure": {"cell": {"a": 4.927, "c": 10.821}, "sites": [["Ba", "2g", 0, 0.5, 0.2519], ["Ag", "1a", 0, 0, 0], ["Ag", "1b", 0.5, 0.5, 0], ["Ag", "2g", 0, 0.5, 0.6183], ["Zn", "1c", 0.5, 0.5, 0.5], ["In", "1d", 0, 0, 0.5], ["In", "2g", 0, 0.5, 0.8765]], "relaxed_in": "r²SCAN", "before_relaxation": {"source": "a calculated one from the Alexandria database", "space_group": "P-4m2", "cell": {"a": 4.794, "c": 11.741}, "sites": [["Ba", "2g", 0, 0.5, 0.2539], ["Ag", "1a", 0, 0, 0], ["Ag", "1b", 0.5, 0.5, 0], ["Ag", "2g", 0, 0.5, 0.627], ["Zn", "1c", 0.5, 0.5, 0.5], ["In", "1d", 0, 0, 0.5], ["In", "2g", 0, 0.5, 0.8703]]}}, "notes_on_the_results": {"notes": ["No lower state came from starting with parallel spins."]}, "run_times": {"relaxation_and_ground_state": ["The learned potential PET-MAD, first guess at the structure, which DFT may not use (10 atoms): 19 s on 4 vCPUs (AMD EPYC).", "r²SCAN single point, 5 runs (10 atoms): from 7 s (128 k-points, light settings) to 29 s (128 k-points, spin-polarised, light settings) on 4 vCPUs, summing to 81 s.", "r²SCAN relaxation (10 atoms, 144 k-points, 6 steps): 24 s on 16 vCPUs (Intel Xeon).", "r²SCAN single point with band energies (10 atoms, 192 k-points, bands at 104 k-points): 16 s on 16 vCPUs (Intel Xeon).", "Together these used 17 vCPU-minutes."]}}